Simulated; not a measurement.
{"material": "amorphous Hf₉₄Y₆ oxide", "nominal_atomic_percent": {"Hf": 31.65, "O": 66.33, "Y": 2.02}, "how_its_cells_were_made": "The learned potential PET-MAD-S 1.6 cooled 6 melts of about 101 atoms (starting temperature 4400 to 4500 K) at 96 to 300 K/ps, with its pressure corrected to DFT's, to 45% of their starting temperature, and then to 300 K in a few ps. VASP, in r²SCAN+rVV10 without spin, then relaxed each glass's atoms and volume at 0 K. Springs kept the hot anions from pairing. So fast a quench leaves more disorder than a real glass has, and the composition may really crystallise or unmix.", "cell": "Number 3 of 6. One cell's values scatter about the glass's.", "atoms_in_the_cell": {"Hf": 32, "O": 67, "Y": 2}, "structure": {"method": "A learned potential's quench, last relaxed in r²SCAN+rVV10 by our DFT code.", "cubic_cell_side_angstrom": 10.753, "positions_angstrom": {"Hf": [[2.2, 0.46, 1.11], [7.06, 2.49, 5.34], [3.05, 7.94, 7.29], [6.02, 5.34, 3.34], [10.64, 7.44, 8.18], [4.77, 2.61, 1.37], [4.6, 0.04, 6.7], [6.26, 8.2, 1.84], [2.89, 5.24, 1.91], [2.53, 3.41, 9.61], [1.42, 0.2, 8.22], [9.99, 8.21, 4.66], [10.28, 5.0, 10.5], [8.64, 0.04, 2.71], [3.3, 2.78, 4.19], [8.36, 3.47, 1.84], [6.51, 8.18, 5.78], [2.47, 8.38, 2.73], [9.15, 10.45, 6.83], [1.87, 5.58, 5.25], [1.64, 0.09, 4.9], [2.33, 8.04, 10.32], [7.78, 5.61, 7.43], [7.36, 8.62, 9.47], [4.72, 4.79, 6.79], [4.93, 10.7, 3.38], [4.91, 0.14, 10.16], [6.98, 2.05, 8.58], [9.79, 1.11, 10.61], [9.86, 8.12, 0.87], [9.52, 5.0, 4.69], [0.74, 2.92, 2.36]], "O": [[0.66, 4.01, 9.08], [3.82, 4.34, 8.48], [7.69, 8.99, 7.25], [5.58, 6.31, 1.57], [4.27, 4.28, 3.01], [0.35, 0.67, 6.42], [0.29, 4.34, 5.88], [3.33, 1.75, 10.56], [1.02, 0.69, 10.24], [3.2, 9.78, 0.1], [0.11, 6.42, 4.29], [1.49, 4.3, 0.77], [5.16, 1.98, 3.49], [7.82, 7.78, 0.64], [9.15, 10.16, 0.69], [9.38, 8.41, 9.47], [5.82, 4.13, 5.12], [8.25, 4.67, 0.14], [4.8, 0.55, 1.42], [2.57, 9.89, 6.5], [1.88, 2.12, 8.07], [2.73, 10.48, 3.05], [1.82, 4.32, 3.47], [4.46, 8.78, 2.71], [4.91, 8.73, 6.92], [8.23, 1.55, 1.3], [9.9, 3.57, 3.3], [6.55, 4.14, 8.15], [2.79, 2.28, 2.13], [4.01, 4.3, 0.37], [2.94, 7.06, 1.17], [3.62, 7.31, 9.03], [6.94, 6.75, 9.01], [5.83, 2.18, 10.24], [6.12, 6.36, 6.56], [1.08, 8.91, 1.24], [5.87, 10.13, 5.14], [9.52, 5.73, 8.44], [10.06, 0.25, 8.59], [8.2, 1.5, 6.78], [8.38, 4.0, 6.13], [6.37, 3.82, 1.7], [0.7, 6.81, 9.98], [3.73, 0.08, 8.51], [7.92, 4.93, 3.38], [2.72, 6.64, 3.65], [6.6, 0.01, 8.9], [3.59, 0.89, 5.13], [3.13, 3.95, 5.78], [1.32, 6.8, 6.86], [8.8, 2.38, 9.23], [1.08, 8.98, 4.24], [5.67, 1.82, 6.81], [1.48, 8.86, 8.6], [10.15, 6.21, 1.34], [6.82, 10.03, 2.67], [5.78, 9.08, 10.74], [10.3, 8.76, 6.64], [9.11, 10.18, 4.78], [1.39, 1.95, 4.23], [9.32, 8.67, 2.79], [10.15, 3.09, 0.72], [8.62, 6.77, 5.69], [3.64, 6.37, 6.14], [6.41, 7.32, 3.88], [0.27, 0.95, 1.93], [7.97, 1.76, 3.8]], "Y": [[10.52, 2.89, 7.42], [6.13, 5.13, 10.45]]}}, "density": {"method": "The volume that VASP's r²SCAN+rVV10 gave after the learned potential's quench.", "known_error": "It was 4% from the measured density (root mean square) in 45 oxide glasses and dense films.", "g_per_cm3": 9.3}, "thermal_conductivity": {"method": "Calculated by the harmonic theory of Allen and Feldman, in r²SCAN+rVV10 without spin, by our plane-wave PAW DFT code. That relaxed the cell's atoms again at its volume, to 0.003 eV/Å, and found its force constants by perturbation theory, at 500 eV and Γ. They were interpolated to 4×4×4 wavevectors, with the long-ranged forces of the Born charges. A mode's diffusivity sums its couplings to the others by the heat flux, and we gave that sum's delta function a Gaussian's standard deviation of 1.1 meV, which is four spacings of the lower half of the modes. The modes have Bose–Einstein statistics, and the structure is frozen at every temperature. Anharmonicity, the long free paths of sound waves, any electrons' heat and a film's interfaces are left out.", "known_error": "It usually reads low, and it failed its check on films. For about 55 bulk oxide glasses at room temperature, it gave a median 0.8 of the measured value, and 0.65 to 1.1 for eight in ten. About a quarter of those were measured as diffusivities, which we multiplied by our own heat capacities. For 19 oxide and nitride films the median was 0.8 too, but that range was 0.5 to 1.6, and it predicted the changes between one laboratory's films no better than assuming none. In–Zn and In–Ga–Zn oxides read 0.45 to 0.75, and no oxide of Hf or Zr could be checked. Other temperatures are nearly unchecked, and the cold values can be much lower still, as Si₃N₄'s was at 100 K.", "at_300_k_w_per_m_k": 0.878, "along_x_y_and_z_at_300_k_w_per_m_k": [0.89, 0.86, 0.885], "by_temperature_w_per_m_k": {"100 K": 0.431, "150 K": 0.594, "200 K": 0.719, "250 K": 0.811, "300 K": 0.878, "400 K": 0.963, "500 K": 1.01, "600 K": 1.04}}, "dielectric_response": {"method": "Perturbation theory in r²SCAN+rVV10 by our DFT code, on a shifted 2×2×2 mesh, with the ions' part from the harmonic modes at Γ. One soft mode can dominate that part in a cell.", "known_error": "These weren't themselves checked against measurements. In 356 oxide cells both constants were a median 2% above those of a method in VASP, whose static constant erred by about 25% against measured oxides. That one was 1.6 to 1.8 times too high for five of nine films with much La or Zr, and only 0.4 to 0.6 of the four highest measured constants, those of Nb₂O₅, SrTa₂O₆, LaLuO₃ and a bismuth borate.", "electronic_dielectric_constant": 4.38, "static_dielectric_constant": 19.7, "mean_born_charges_e": {"Hf": 4.99, "O": -2.5, "Y": 4.0}}, "notes_on_the_results": {"remarks": ["3 of the 6 melts showed Bragg peaks at first, and ended amorphous only when cooled again, faster."]}, "run_times": ["r²SCAN+rVV10 relaxation, perturbation theory with a field and Allen–Feldman sums in our DFT code (101 atoms): 888 s on 16 vCPUs (AMD EPYC)."]}